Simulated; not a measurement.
{"what": "The least recoil energy that knocks HfF₅ off a surface, as in sputtering and in the ion step of plasma atomic layer etching", "surface": "bare amorphous HfO₂, then modified (O replaced by 2 F: 6 in the cell, or 5.0 per nm²)", "kick": "It's given to the group HfF₅, led by its Hf, with ligands that it shared with its neighbours, along the outward normal. All its atoms get the same velocity, whereas a real collision usually hits one. Of a recoil of the Hf alone, only 65% would be the motion of the group as a whole, so its threshold could be quite different.", "series": "Other records change the material, its ending, the modifier, its coverage, the kicked atoms or the angle.", "method": "Born–Oppenheimer molecular dynamics in plane-wave PAW DFT, with r²SCAN in VASP, a cutoff of 400 eV and no dipole correction. It has Γ alone, Gaussian smearing of 0.08 eV, whose free energy it follows, and the PAW files F, H, Hf_pv and O.", "search": "The kicked atoms are given one common velocity, and the rest start still, at 0 K. Velocity Verlet moves them on VASP's forces, with no thermostat and a time step that keeps each move under about 0.1 Å. As bonds stretch, the electrons are solved again from spin-polarised starts, and a lower state is taken. A trial near the threshold then goes back to about where that state became the lower. The energy that it still gains is added to the outward motion of the kicked atoms and their ligands. A trial ends once the leading atom has turned back, or has come clear, with whatever it carries, by 2.5 Å more than the covalent radii's sum and at least 4 Å, or by 0.8 Å less once it's over the whole slab and pulled by under 0.2 eV/Å. One that does neither in 1.6 ps or 700 steps, or that nears the slab's next image, counts as not leaving. One that is clear counts as leaving if it has energy to spare. That is its kinetic energy along the normal, less the binding that remains and the numerical drift of the total energy, of which a hot molecule, or one with atoms that weren't kicked, is charged only its rise's share. The binding comes from the slab and the fragment calculated apart, each neutral and as it stands. Kicks are tried until one that takes it off and one that doesn't lie within 6%. That assumes that a stronger kick never does less, which can fail where the atom runs into others or can take them with it.", "limits": "This is one site and one direction, and counts only the first flight. What leaves is taken to be neutral, and the electrons stay in their lowest state that was found. Their total spin is free to change, which a real flight may be too quick for, and would then cost more. There are no vibrations, which would spread the threshold, and no spin–orbit coupling, which would lower it for a heavy open-shell atom. It isn't the ion energy at which sputtering begins, since an ion passes on only part of its energy, and that has to be turned outwards.", "check_against_measurements": "Three thresholds in r²SCAN were checked against electron-beam damage. A threshold's largest part is the energy to free an atom, which was checked by 24 elements' cohesive energies, without zero-point or spin–orbit terms. In r²SCAN those are a mean of 0.36 eV (6%) off, and the differences between elements 0.51 eV (25%), of which 94% have the right sign. The three thresholds meet the marks that were set beforehand, and those differences miss theirs, of 20%. Neither check has a surface of this sort, so it's unchecked.", "slab": "Hf₂₈F₁₂H₆O₅₃, over 119 Å². The slab was cut from a glass that the learned potential PET-MAD-S 1.6 quenched from the melt, and that r²SCAN+rVV10 relaxed to zero stress. Its lower part is held, and carries three split water molecules. That potential placed the water, and annealed the slab, and r²SCAN+rVV10 then chose among several forms. Of the surface before its modification: This is one patch of 1.2 nm² of one glass, whose sites differ from each other and from other patches'. The modified layer is the lowest, in r²SCAN+rVV10 in our DFT code, of those that learned potentials proposed after 11,725 trial structures. A plasma leaves a layer that is less ordered, and often thicker. Its lattice is r²SCAN+rVV10's, from our DFT code. Its free atoms were relaxed in r²SCAN in VASP, to a largest force of 0.04 eV/Å.", "threshold_in_r²SCAN": {"no_threshold": "The search was stopped unfinished, for want of computing time. A kick of 7.104 eV took the Hf off, as HfF₄. The threshold may be lower."}, "the_kicked_atoms": {"about": "In r²SCAN, before the kick. Bonds are judged by distance, up to 1.25 times the covalent radii's sum, but none is counted between a compound's cations, and only one for an H on a non-metal. Bader's charges scatter by about 0.1 e between like atoms.", "kicked_mass_Da": 273.5, "depth_of_the_Hf_under_the_highest_atom_Å": 1.87, "bonds_to_the_rest_Å": {"Hf–F": [2.02], "F–Hf": [2.13, 2.18, 2.18, 2.2]}, "bonds_within_the_group_Å": {"Hf–F": [1.88, 1.99, 2.04, 2.07, 2.1]}, "Bader_charges_e": {"the_kicked_Hf": 2.8, "the_whole_group": -0.81, "mean_of_the_atoms_that_hold_it": {"F": -0.74, "Hf": 2.69}}, "the_slab's_gap_on_these_k_points_eV": 4.44}, "frozen_removal_energy": {"about": "The energy to take the kicked atoms far away with every atom frozen, theirs and the slab's, as single points on the r²SCAN structure. The slab and the free atoms are each neutral, and each the lowest that a few starting spins led to. The other methods start from r²SCAN's electronic states, and only rVV10 has long-range dispersion. Nothing relaxes, so it's more than a desorption energy.", "eV": {"r²SCAN": 13.01, "r²SCAN+rVV10": 13.48, "PBEsol": 12.07, "RPBE": 10.28, "HSE06": 13.06}, "the_methods": "agree that it costs energy", "spread_eV": 3.2, "spread_%_of_r²SCAN's": 24.6, "moments_in_r²SCAN_μB": {"free HfF₅": 1, "the slab that is left": 1.0}}, "trials_in_r²SCAN": [{"kick_eV": 5.152, "outcome": "the Hf turned back", "after_fs": 317, "steps_calculated": 107, "highest_rise_of_the_group's_centre_Å": 1.56, "drift_of_the_total_energy_%_of_the_kick": 9.3}, {"kick_eV": 6.05, "outcome": "the Hf turned back", "after_fs": 521, "steps_calculated": 175, "highest_rise_of_the_group's_centre_Å": 2.12, "drift_of_the_total_energy_%_of_the_kick": 12.4}, {"kick_eV": 6.556, "outcome": "HfF₄ comes clear, but would fall back", "kicked_atoms_that_the_Hf_left_behind": ["F"], "after_fs": 809, "steps_calculated": 271, "highest_rise_of_the_group's_centre_Å": 4.13, "binding_that_remains_eV": 0.05, "spare_eV": -0.18, "drift_of_the_total_energy_%_of_the_kick": 21.5}, {"kick_eV": 7.104, "outcome": "HfF₄ leaves", "kicked_atoms_that_the_Hf_left_behind": ["F"], "after_fs": 434, "steps_calculated": 146, "highest_rise_of_the_group's_centre_Å": 3.71, "binding_that_remains_eV": 0.06, "spare_eV": 0.2, "drift_of_the_total_energy_%_of_the_kick": 10.1}, {"kick_eV": 8.8, "outcome": "HfF₄ leaves", "kicked_atoms_that_the_Hf_left_behind": ["F"], "after_fs": 351, "steps_calculated": 123, "highest_rise_of_the_group's_centre_Å": 3.86, "binding_that_remains_eV": 0.07, "spare_eV": 0.26, "drift_of_the_total_energy_%_of_the_kick": 7.8}, {"kick_eV": 12.37, "outcome": "HfF₅ comes clear, but would fall back", "after_fs": 233, "steps_calculated": 86, "highest_rise_of_the_group's_centre_Å": 4.63, "kinetic_energy_along_the_normal_eV": 3.75, "binding_that_remains_eV": 4.29, "spare_eV": -0.76, "drift_of_the_total_energy_%_of_the_kick": 3.0}, {"kick_eV": 13.05, "outcome": "HfF₅ leaves", "after_fs": 220, "steps_calculated": 83, "highest_rise_of_the_group's_centre_Å": 4.64, "kinetic_energy_along_the_normal_eV": 4.41, "binding_that_remains_eV": 4.16, "spare_eV": 0.03, "drift_of_the_total_energy_%_of_the_kick": 2.8}, {"kick_eV": 13.77, "outcome": "HfF₅ leaves", "after_fs": 207, "steps_calculated": 80, "highest_rise_of_the_group's_centre_Å": 4.61, "kinetic_energy_along_the_normal_eV": 5.1, "binding_that_remains_eV": 3.9, "spare_eV": 0.97, "drift_of_the_total_energy_%_of_the_kick": 2.5}, {"kick_eV": 18.52, "outcome": "HfF₅ leaves", "after_fs": 149, "steps_calculated": 67, "highest_rise_of_the_group's_centre_Å": 4.31, "kinetic_energy_along_the_normal_eV": 9.65, "binding_that_remains_eV": 4.07, "spare_eV": 5.35, "drift_of_the_total_energy_%_of_the_kick": 1.7}], "the_slowest_flight_that_left": {"about": "In r²SCAN, after the kick of 7.104 eV. The rise, the kinetic energy and the pull are along the normal, for the centre of mass of the kicked atoms with any ligands that hung on them, less any that have broken away. Their moment is that within the PAW spheres, which hold only part of it.", "columns": ["fs", "rise_Å", "kinetic_energy_eV", "the_cell's_potential_energy_eV", "pull_back_eV_per_Å", "moment_μB"], "rows": [[26.04, 0.54, 4.96, 1.61, 5.18, 0.0], [56.04, 1.03, 2.91, 3.19, 2.76, 0.0], [94.72, 1.52, 1.6, 4.4, 2.73, 0.0], [154.63, 2.0, 0.87, 4.09, -0.51, 0.0], [253.6, 2.5, 0.28, 4.55, -6.14, 0.0], [352.6, 3.01, 0.28, 5.4, 1.52, 0.0], [412.6, 3.58, 0.45, 4.78, -0.04, 0.0]], "hardest_pull_eV_per_Å": 5.32, "at_a_rise_of_Å": 0.49, "as_HfF₄_comes_clear": {"angle_from_the_normal_deg": 27, "kinetic_energy_of_its_sideways_motion_eV": 0.12, "kinetic_energy_of_its_rotation_and_vibration_eV": 0.85, "kinetic_energy_of_the_slab_eV": 1.77, "largest_move_of_an_atom_of_the_slab_Å": 2.94}}, "tests_of_the_method": {"The frozen removal energy in r²SCAN on a shifted 2×2 mesh": {"eV": 13.04, "difference_eV": 0.02, "difference_%": 0.2}}, "structure": {"about": "In Å, with atoms counted from 0.", "cell": [[11.045, 0.0, 0.0], [-0.301, 10.819, 0.0], [0.0, 0.0, 26.9]], "symbols": ["O", "O", "O", "Hf", "Hf", "O", "O", "O", "Hf", "O", "Hf", "Hf", "O", "O", "O", "O", "O", "Hf", "O", "Hf", "Hf", "O", "O", "O", "O", "O", "O", "Hf", "O", "O", "Hf", "O", "Hf", "Hf", "O", "Hf", "O", "O", "O", "Hf", "O", "H", "H", "O", "H", "H", "O", "H", "H", "O", "Hf", "O", "O", "O", "O", "O", "Hf", "Hf", "O", "O", "Hf", "O", "O", "Hf", "O", "O", "O", "Hf", "O", "Hf", "O", "Hf", "O", "O", "O", "Hf", "Hf", "Hf", "Hf", "O", "O", "Hf", "O", "Hf", "O", "O", "F", "O", "F", "F", "F", "F", "F", "F", "F", "F", "F", "F", "F"], "positions": [[4.261, 1.958, 4.916], [9.528, 8.735, 4.066], [10.165, 4.413, 4.75], [1.026, 4.792, 4.981], [-0.088, 9.996, 4.558], [4.146, 7.474, 2.655], [6.901, 8.256, 4.61], [1.971, 3.436, 3.627], [3.057, 7.979, 4.209], [5.046, 4.194, 6.951], [2.333, 1.742, 4.914], [5.618, 2.347, 6.356], [9.872, 0.572, 5.287], [7.57, 2.533, 5.751], [1.544, 9.102, 3.87], [0.983, 5.385, 6.872], [2.018, 6.307, 4.3], [8.725, 8.243, 5.782], [9.403, 6.454, 6.39], [8.717, 4.309, 6.109], [5.617, 9.168, 6.042], [10.53, 9.066, 6.431], [4.279, 2.08, 8.061], [5.564, 0.263, 6.567], [1.72, 0.124, 5.932], [3.958, 7.954, 6.117], [6.887, 7.56, 6.973], [8.797, 1.012, 6.78], [7.66, 9.826, 6.836], [9.74, 2.813, 7.216], [-0.152, 6.857, 7.828], [7.726, 4.499, 7.956], [0.732, 10.249, 7.7], [0.517, 3.438, 7.92], [1.548, 3.061, 6.13], [6.206, 5.764, 7.69], [1.466, 8.172, 7.661], [6.846, 1.814, 8.203], [5.192, 9.052, 8.168], [3.387, 7.977, 8.179], [6.962, 5.309, 5.578], [6.879, 6.044, 4.958], [6.892, 8.544, 3.691], [1.034, 0.885, 3.479], [0.503, 1.544, 3.021], [2.618, 3.776, 3.006], [4.565, 9.685, 4.312], [4.377, 10.627, 4.22], [3.936, 6.808, 2.0], [4.213, 6.147, 8.339], [4.008, 3.966, 8.769], [9.415, 8.119, 8.779], [10.0, 0.192, 8.218], [10.314, 5.028, 8.634], [5.753, 4.249, 9.735], [2.781, 10.189, 8.617], [5.23, 0.329, 8.645], [7.356, 8.709, 8.803], [1.003, 1.499, 8.39], [3.792, 2.802, 10.513], [7.507, 3.174, 9.561], [-0.052, 3.105, 10.288], [0.405, 6.842, 9.924], [5.169, 3.362, 11.845], [6.905, 6.78, 9.384], [0.418, 9.88, 9.716], [6.626, 10.45, 9.628], [10.736, 1.031, 9.982], [8.325, 4.699, 10.774], [10.311, 5.112, 10.616], [8.823, 1.74, 10.211], [2.192, 10.055, 10.701], [2.035, 4.033, 9.165], [6.515, 2.111, 11.108], [2.943, 8.096, 10.188], [10.081, 8.553, 10.732], [7.415, 6.586, 11.303], [7.566, 11.162, 11.36], [5.242, -2.355, 13.007], [9.523, 10.475, 11.255], [0.963, 5.018, 11.766], [1.922, 3.193, 11.091], [9.459, 6.768, 11.603], [1.914, 6.847, 11.373], [7.915, 8.592, 10.855], [1.277, 11.946, 11.129], [3.399, 5.397, 10.95], [0.941, 8.571, 11.817], [7.869, 11.802, 13.133], [5.188, -2.313, 14.881], [3.676, -1.152, 12.491], [6.313, -0.78, 12.437], [5.425, 2.595, 13.556], [3.089, 3.44, 12.76], [7.082, -3.344, 13.186], [5.676, -3.309, 11.284], [3.616, -3.638, 12.943], [4.09, 10.976, 10.556], [6.433, -5.688, 12.266]], "held_atoms": [0, 1, 2, 3, 4, 5, 6, 7, 8, 9, 10, 11, 12, 13, 14, 15, 16, 17, 18, 19, 20, 21, 22, 23, 24, 25, 26, 27, 28, 29, 30, 31, 32, 33, 34, 35, 36, 37, 38, 39, 40, 41, 42, 43, 44, 45, 46, 47, 48], "kicked_atoms": [78, 89, 91, 90, 96, 94], "direction_of_the_kick": [0, 0, 1], "moves_of_over_0.2_Å_by_the_end_of_the_trial_at_7.104_eV": {"Hf 76": [0.19, -0.07, 0.11], "Hf 78": [-0.58, -0.45, 3.78], "Hf 83": [0.22, 0.02, 0.03], "F 86": [0.08, -0.09, -0.28], "F 88": [-1.25, -1.08, -0.14], "F 89": [-0.46, 1.3, 1.46], "F 90": [2.38, -2.83, 3.77], "F 91": [-1.99, -1.77, 6.18], "F 92": [0.52, 0.51, -0.01], "F 94": [-4.05, 0.03, 2.69], "F 95": [2.02, -0.73, 2.0], "F 96": [-0.04, -0.25, -0.16], "F 97": [-0.05, -0.17, 0.16], "F 98": [-0.24, 0.21, -0.41]}}, "run_times": ["r²SCAN relaxation in VASP (99 atoms): 951 s on 16 vCPUs (AMD EPYC).", "single point in VASP (r²SCAN), 11 runs (93 to 99 atoms): 126 to 2,040 s each on 16 vCPUs (AMD EPYC, Intel Xeon).", "single points of a free atom or molecule in VASP, in several spin states (r²SCAN), 8 runs (5 to 6 atoms): 246 to 605 s each on 16 vCPUs (AMD EPYC, Intel Xeon).", "a leg of a r²SCAN trajectory in VASP, 31 runs (99 atoms): 351 to 5,644 s each on 16 vCPUs (AMD EPYC, Intel Xeon).", "single points in VASP (r²SCAN, r²SCAN+rVV10, PBEsol, RPBE), 2 runs (93 to 99 atoms): 639 to 1,229 s each on 16 vCPUs (AMD EPYC).", "single points of a free atom or molecule in VASP, in several spin states (r²SCAN, r²SCAN+rVV10, PBEsol, RPBE) (6 atoms): 473 s on 16 vCPUs (AMD EPYC).", "r²SCAN single point in VASP, with Bader's charges by critic2 (99 atoms): 226 s on 16 vCPUs (AMD EPYC).", "single points in VASP (r²SCAN, HSE06), 2 runs (93 to 99 atoms): 1,128 to 2,740 s each on 16 vCPUs (AMD EPYC, Intel Xeon).", "single points of a free atom or molecule in VASP, in several spin states (r²SCAN, HSE06) (6 atoms): 372 s on 16 vCPUs (AMD EPYC)."]}